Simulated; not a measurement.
{"formula": "MgP8N14", "space_group": "Cmcm", "property": "band gap under pressure", "method": {"name": "r²SCAN, from cells of slightly less and more volume with the shape and atoms relaxed, at 0 K", "program": "dft", "known_error": "In our tests of r²SCAN on nine mostly stiff crystals without moments, the gap's dE/d ln V was on average 1.0 eV from the measured one and its dE/dP 7 meV per GPa, though a soft crystal's error per GPa can be many times that."}, "notes": ["The remaining notes are on the crystal's structure and ground state.", "The gap in r²SCAN is typically 20 to 30% too narrow, by our tests."], "caution": "Some of these results are doubtful; see the notes after them.", "values": {"gap_slope_with_pressure_meV_per_GPa": null, "gap_slope_with_log_volume_eV": null, "least_direct_gap_slope_with_log_volume_eV": 0.26, "hydrostatic_bulk_modulus_GPa": 124}, "structure": {"cell": {"a": 8.415, "b": 5.039, "c": 23.232}, "sites": [["Mg", "4a", 0, 0, 0], ["P", "16h", 0.1676, 0.1616, 0.1865], ["P", "16h", 0.1716, 0.4746, 0.0803], ["N", "8f", 0, 0.0494, 0.1702], ["N", "8f", 0, 0.4027, 0.5646], ["N", "8g", 0.2158, 0.2065, 0.25], ["N", "16h", 0.1889, 0.1717, 0.0574], ["N", "16h", 0.2012, 0.4535, 0.1534]], "relaxed_in": "r²SCAN", "starting_structure": "a calculated one from the Open Quantum Materials Database"}, "ground_state": {"method": "r²SCAN", "program": "dft", "energy_above_hull_meV_per_atom": 0, "band_gap_eV": 4.42, "magnetic_order": "none"}, "notes_on_the_results": {"notes": ["With 2% less and more volume (steps of 0.02 in ln V), and the shape and atoms relaxed, the pressure changes by +2.64 and −2.32 GPa, which is a bulk modulus of 124 GPa. Each 1% of volume changes a by 0.28%, b by 0.36% and c by 0.36%.", "The r²SCAN gap changes by −15 meV when squeezed and by +26 meV when stretched. Those make no single slope. The squeezed side alone gives a dE/d ln V of 0.75 eV and the stretched side 1.30, and neither counts as a result.", "The least direct gap changes by −3 meV when squeezed and by +7 meV when stretched, so its dE/d ln V is 0.26 eV and its dE/dP is −2.1 meV per GPa. The two sides differ, so that slope is rough.", "A slope of under 1 eV in the volume is within the method's error, so even its sign is unsure."]}, "run_times": {"this_property": ["r²SCAN relaxation in a fixed cell, 6 runs (46 atoms, 96 k-points): from 34 s (4 steps) to 75 s (6 steps) on 16 vCPUs (AMD EPYC), summing to 5.0 min.", "r²SCAN single point with band energies, 3 runs (46 atoms, 25 k-points, bands at 36 k-points): 15 to 18 s each on 16 vCPUs (AMD EPYC), summing to 49 s.", "Together these used 93 vCPU-minutes."]}}